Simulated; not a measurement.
{"formula": "MgInIO6", "space_group": "P-31c", "property": "spin–orbit splittings at the band edges", "method": {"name": "r²SCAN with spin–orbit coupling", "program": "dft", "known_error": "In our tests on 11 semiconductors with no atom heavier than tellurium, r²SCAN's split-off energies were typically 5% under the measured ones (in Carrier and Wei, arXiv:cond-mat/0403409), while its gaps are usually too narrow, and its spin splittings have had only one test against measurement (Sakano et al., arXiv:1205.3005)."}, "notes": ["The bands, and so the gap, were made self-consistent with spin–orbit coupling, with no atom moved.", "The crystal has an inversion, which with time reversal keeps every level twofold, so no band's spins are split.", "Coordinates of k are in the reciprocal axes of the conventional cell.", "The remaining notes are on the crystal's structure and ground state.", "The gap in r²SCAN is typically 20 to 30% too narrow, by our tests."], "structure": {"cell": {"a": 5.265, "c": 8.868}, "sites": [["Mg", "2b", 0, 0, 0], ["In", "2c", "1/3", "2/3", 0.25], ["I", "2d", "2/3", "1/3", 0.25], ["O", "12i", 0.0392, 0.3683, 0.6303]], "relaxed_in": "r²SCAN", "starting_structure": "a calculated one from the Alexandria database"}, "values": {"r²SCAN_gap_without_the_coupling_eV": 2.56, "r²SCAN_gap_with_the_coupling_eV": 2.57, "valence_top_at": "near k = (0.61, −0.31, 0.4)", "conduction_bottom_at": "Γ", "valence_spin_splitting_meV": 0, "valence_spin_splitting_coefficient_α_eV_Å": 0, "conduction_spin_splitting_meV": 0, "conduction_spin_splitting_coefficient_α_eV_Å": 0}, "ground_state": {"method": "r²SCAN", "program": "dft", "energy_above_hull_meV_per_atom": 23, "magnetic_order": "none"}, "notes_on_the_results": {"notes": ["Without the coupling, neither edge is a threefold level that lies clear of the other bands, so no split-off energy is given."]}, "run_times": {"this_property": ["r²SCAN+SOC single point with band energies (18 atoms, 48 k-points, with a search for the band edges over many further k-points): 16 s on 16 vCPUs (Intel Xeon)."]}}